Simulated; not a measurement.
{"formula": "LiPbNpO5", "space_group": "C2/c", "property": "orbital make-up of the electronic states", "method": {"name": "r²SCAN, with Löwdin's projections of the states", "program": "our DFT code", "known_error": "In our tests on 61 crystals, our DFT code and VASP agreed within 0.05 eV on a centre and 1 point on a share nine times in ten, but another choice of orbitals often changes a share by 10 to 60% of itself, and typically moves a centre by 0.1 eV, or by 0.3 for an early metal's d and 0.7 for a metal's p."}, "notes": ["Our DFT code projects the states on free atoms' orbitals, made orthogonal by Löwdin's method, and our own script averages over energy, so counts and shares are approximate.", "A shell's centre is the mean energy of the middle 80% of its filled states, over all its element's atoms, and its marks are the means around their 10% and 90% points. Its count includes its share of the bonds, so a formally empty shell has one too.", "What a shell has below the lowest energy that is counted, as in the 2s bands of N, O and F, is left out, so its count can be short.", "Energies are from the valence-band top, and states are counted down to −12 eV, or −17 for Pb 6s. A shell may have gaps between its marks, so its centre is a mean and needn't be a level. Weight in a distant band can pull a mark far out, and the centre too.", "In reality the 5f states of Np are much changed by spin–orbit coupling and by correlation, which are left out, so their figures are only a rough guide.", "The shares of the highest filled and the lowest empty state are means over any states that are degenerate with them. Those within 0.3 eV can differ, since a flatter band nearby can outweigh that state.", "The rest of the states lies in shells that aren't named, such as most elements' outer s, or in no orbital, as between the atoms. Most metals' empty p shells aren't projected on, so their neighbours' counts and shares take in part of that weight.", "The d shell of Np is wide enough to take in part of the neighbours' states, so its weight in the filled states can be too high.", "These states are calculated without spin–orbit coupling, which would split Pb 6p.", "The remaining notes are on the crystal's structure and ground state.", "Where empty 5f levels set the gap, that in r²SCAN can be far narrower than a hybrid functional's, and we haven't tested it against measurement.", "With spin–orbit coupling a gap in r²SCAN is usually too narrow, so it needn't be nearer the real one than the gap without."], "structure": {"cell": {"a": 7.083, "b": 9.531, "c": 8.07, "beta": 115.49}, "sites": [["Li", "4e", 0, 0.0561, 0.25], ["Pb", "4e", 0, 0.4322, 0.25], ["Np", "4c", 0.25, 0.25, 0], ["O", "4e", 0, 0.6747, 0.25], ["O", "8f", 0.0556, 0.1919, 0.0877], ["O", "8f", 0.2471, 0.4439, 0.0957]], "relaxed_in": "r²SCAN", "starting_structure": "a calculated one from the Alexandria database"}, "values": {"filled_shells": {"Pb 6s": {"electrons_per_atom": 1.9, "centre_eV": -5.13, "lower_mark_eV": -6.8, "upper_mark_eV": -0.8}, "Pb 6p": {"electrons_per_atom": 0.8, "centre_eV": -2.81, "lower_mark_eV": -4.0, "upper_mark_eV": -0.7}, "Np 6d": {"electrons_per_atom": 1.7, "centre_eV": -3.43, "lower_mark_eV": -5.2, "upper_mark_eV": -2.0}, "Np 5f": {"electrons_per_atom": 3.5, "centre_eV": -1.98, "lower_mark_eV": -3.2, "upper_mark_eV": -0.5}, "O 2p": {"electrons_per_atom": 4.6, "centre_eV": -2.15, "lower_mark_eV": -3.9, "upper_mark_eV": -0.5}}, "shares_within_0.3_eV_of_the_valence_band_top_percent": {"O 2p": 72, "Np 5f": 12, "Pb 6s": 7, "Pb 6p": 1, "Np 6d": 1, "the rest": 7}, "shares_within_0.3_eV_of_the_conduction_band_bottom_percent": {"Np 5f": 99, "O 2p": 1}, "shares_of_the_highest_filled_state_percent": {"O 2p": 73, "Np 5f": 10, "Pb 6s": 8, "Pb 6p": 1, "the rest": 7}, "shares_of_the_lowest_empty_state_percent": {"Np 5f": 98, "Pb 6p": 1}}, "ground_state": {"method": "r²SCAN", "program": "our DFT code", "energy_above_hull_meV_per_atom": 77, "magnetic_order": "none"}, "run_times": {"this_property": ["Our DFT code, r²SCAN single point with density of states (16 atoms, 100 k-points, 968-point k-mesh for the density of states): 39 s on 16 vCPUs (Intel Xeon)."]}}